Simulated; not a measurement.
{"formula": "Sc3Ir", "space_group": "Pnma", "property": "relaxed structure and formation energy", "method": {"name": "r²SCAN", "program": "dft", "known_error": "On alloys and other crystals with few anions or none in our tests, it missed measured formation enthalpies by 0.05 eV per atom and volumes by 1.5% on average. Its competing phases and elements may have used any of our builds. Put on one zero, their energies agreed within 0.13 meV per atom in nine of ten, but about one magnetic run in fifty ended in another state."}, "notes": ["A learned potential took the relaxation's first steps, and DFT finished it. No distortion of lower symmetry was looked for, except any that an order of spins or orbitals brings, so the crystal may be unstable against one.", "The values with spin–orbit coupling rest on a further run, with no atom moved. All the others leave it out.", "The hull is built from a list of measured and predicted phases of these elements, in the same method. Most of those were relaxed by a learned potential and then loosely by DFT, which in a few left the potential's cell as it was.", "In our tests the cohesive energies of 22 transition metals missed by 0.4 eV per atom on average, and a compound carries its elements' errors in proportion.", "The states at the Fermi level are averaged over about 0.1 eV.", "A label such as Sc1 counts that element's sites, in the structure's order.", "The formation energy is relative to hcp Sc (ferromagnetic in r²SCAN, unlike the real metal; the moments lower that metal by about 40 meV per Sc atom) and fcc Ir."], "caution": "Some of these results are doubtful; see the notes after them.", "structure": {"cell": {"a": 6.754, "b": 8.358, "c": 6.063}, "sites": [["Sc", "4c", 0.0324, 0.25, 0.1023], ["Sc", "8d", 0.1778, 0.0558, 0.6808], ["Ir", "4c", 0.3965, 0.25, 0.9748]], "relaxed_in": "r²SCAN", "before_relaxation": {"source": "a calculated one, made by putting other elements into a structure from the Materials Project or the Crystallography Open Database and relaxing it with the learned potential PET-OMat", "space_group": "Pnma", "cell": {"a": 6.792, "b": 8.479, "c": 5.998}, "sites": [["Sc", "4c", 0.0301, 0.25, 0.1096], ["Sc", "8d", 0.1797, 0.0563, 0.6771], ["Ir", "4c", 0.391, 0.25, 0.967]]}}, "values": {"formation_energy_eV_per_atom": -0.664, "energy_above_hull_meV_per_atom": 36, "cohesive_energy_eV_per_atom": 5.47, "band_gap_eV": 0.0, "states_at_fermi_level_per_eV_per_atom": 0.59, "unenhanced_sommerfeld_coefficient_mJ_per_K2_per_mol_of_atoms": 1.4, "density_g_per_cm3": 6.35, "volume_Å3_per_atom": 21.39, "magnetic_order": "none", "formation_energy_with_spin_orbit_eV_per_atom": -0.664, "band_gap_with_spin_orbit_eV": 0.0, "states_at_fermi_level_with_spin_orbit_per_eV_per_atom": 0.49, "dimensions_of_bonding": 3, "is_polar": false, "nearest_neighbours_Å": {"Sc–Ir": 2.58}, "neighbours": {"Sc1": "2 Ir at 2.58 and 2.72 Å (127° apart) and 8 Sc at 3.18 to 3.36 Å", "Sc2": "3 Ir (1 at 2.67, 1 at 2.83 and 1 at 2.89 Å) and 10 Sc at 3.18 to 3.48 Å", "Ir": "8 Sc at 2.58 to 2.89 Å"}, "lowest_mixture_of_other_formulas": [{"formula": "Sc11Ir4", "space_group": "Fm-3m", "share_of_atoms": 0.938, "formation_energy_eV_per_atom": -0.746, "structure_is_from": "the Materials Project"}, {"formula": "Sc", "share_of_atoms": 0.062}], "energy_above_that_mixture_meV_per_atom": 36}, "notes_on_the_results": {"notes": ["Learned potentials relaxed some other structures of this formula and put them higher, and DFT didn't calculate them, so one may still be lower.", "The relaxed crystal is itself among the listed phases, one built by analogy with a form of Lu₃Ir.", "No lower state came from starting with parallel spins."]}, "run_times": {"relaxation_and_ground_state": ["The learned potential PET-MAD, first guess at the structure, which DFT may not use (16 atoms): 15 s on 4 vCPUs (AMD EPYC).", "r²SCAN single point, 5 runs (16 atoms): from 10 s (96 k-points, light settings) to 51 s (240 k-points) on 4 vCPUs, summing to 2.9 min.", "r²SCAN relaxation (16 atoms, 120 k-points, 7 steps): 41 s on 4 vCPUs (Intel Xeon 6975P-C).", "r²SCAN single point with band energies (16 atoms, 144 k-points, bands at 150 k-points): 3 s on one H100 GPU.", "r²SCAN single point with density of states (16 atoms, 64 k-points, 512-point k-mesh for the density of states): 45 s on 4 vCPUs (Intel Xeon 6975P-C).", "r²SCAN+SOC single point with density of states (16 atoms, 64 k-points, 512-point k-mesh for the density of states): 59 s on 16 vCPUs (AMD EPYC).", "Together these used 34 vCPU-minutes and 3 s of an H100."]}}